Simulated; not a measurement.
{"formula": "IrCu7Zn3", "space_group": "Cm", "property": "plasma frequency and Fermi velocity", "method": {"name": "r²SCAN", "program": "The DFT code and BoltzTraP2 26.3.1", "known_error": "In our tests on 28 metals, its plasma frequencies missed the measured ones by 13% in the median and were mostly too high, most of all in the magnets Fe and FeSn, at 1.7 and 2.6 times the measured."}, "notes": ["BoltzTraP2 interpolated the bands from 1150 irreducible k-points. The sums over the Fermi surface are at 300 K, without spin–orbit coupling. The plasma frequency is Drude's, unscreened. All electrons are taken to have one mean free path λ, which isn't calculated. Correlations that make electrons heavier are left out."], "structure": {"cell": {"a": 5.105, "b": 7.316, "c": 7.623, "beta": 99.28}, "sites": [["Ir", "2a", 0, 0, 0], ["Cu", "2a", 0.0451, 0, 0.3421], ["Cu", "2a", 0.4034, 0, 0.6552], ["Cu", "2a", 0.9285, 0, 0.6599], ["Cu", "4b", 0.205, 0.2525, 0.8226], ["Cu", "4b", 0.2898, 0.2449, 0.1773], ["Zn", "2a", 0.5015, 0, 0.005], ["Zn", "4b", 0.1325, 0.2984, 0.4711]], "relaxed_in": "r²SCAN", "starting_structure": "a calculated one from the Alexandria database"}, "values": {"plasma_frequency_eV": 4.39, "rms_fermi_velocity_1e5_m_per_s": 5.31, "resistivity_times_mean_free_path_1e-16_ohm_m2": 14.4, "lowest_plasma_frequency_eV": 3.54, "highest_plasma_frequency_eV": 5.22, "resistivity_times_mean_free_path_along_best_axis_1e-16_ohm_m2": 10.5, "resistivity_times_mean_free_path_along_worst_axis_1e-16_ohm_m2": 22.2}, "ground_state": {"method": "r²SCAN", "program": "dft", "energy_above_hull_meV_per_atom": 108, "magnetic_order": "none"}, "notes_on_the_results": {"notes": ["The plasma frequency is 5.22 eV along b, 4.25 at 2° from a and 3.54 at 2° from the normal to the ab plane, with a root mean square of 4.39. On their own k-mesh, these sums have 0.33 states per eV and atom at the Fermi level.", "The resistivity times λ is 10.5 × 10⁻¹⁶ Ω m² along b, 14.8 at 3° from a and 22.2 at 3° from the normal to the ab plane, with a harmonic mean of 14.4."]}, "run_times": {"this_property": ["r²SCAN single point with band energies, 6 runs (11 atoms, 336 k-points): from 27 s (bands at 154 k-points) to 97 s (bands at 575 k-points) on 16 vCPUs (Intel Xeon), summing to 6.9 min.", "BoltzTraP2, band interpolation and Boltzmann transport, 3 runs (11 atoms, 7 bands): from 9 s (154 irreducible k-points) to 16 s (1,150 irreducible k-points) on 4 vCPUs (AMD EPYC), summing to 34 s.", "Together these used 1.9 vCPU-hours."]}}